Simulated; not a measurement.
{"step": "Ru(EtCp)(dmpd)* → Ru(dmpd)* + (EtCp)*", "covered_by": "dmpd*, 2 in the cell, or 1.2 a nm²", "abbreviations": {"dmpd": "2,4-dimethylpentadienyl, C7H11", "EtCp": "ethylcyclopentadienyl, C7H9"}, "face": "Ru(10-15)", "about": "Part of a network of reactions for the thermal atomic layer deposition of Ru on itself. The slab was cut from the crystal at rev-vdW-DF2's lattice (a = 2.711, c = 4.276 Å), and is 7.2 Å thick, with its lowest 50% of atoms held. It has narrow (0001) terraces, between steps of both close-packed sorts. In rev-vdW-DF2's tests of this slab with Cl, CO and an adatom, a finer k-mesh than the energies' moved an energy of adsorption by up to 0.01 eV (0.6%), a wider cell (where the site was the same) by 0.01 eV (0.6%), and more held layers by 0.13 eV (7.0%), where the percentages are of those energies' mean size.", "method": "Plane-wave PAW DFT in our DFT code. rev-vdW-DF2 made the structures and vibrations, from starts that learned potentials proposed, and r²SCAN+rVV10, optB88-vdW and RPBE are single points on those structures. optB88-vdW is close kin to rev-vdW-DF2, so their agreement shows little. RPBE has no dispersion, so it binds large fragments too weakly, to the slab and to each other. A star marks what is adsorbed. Energies are electronic, with no zero-point energy unless they say so. PET-MAD ran with D3 dispersion. The slab is Ru100, with its lowest 50 atoms held, in a cell of 1.69 nm² by 25 Å, with a dipole correction. Its k-mesh is 2×2 shifted for structures and 2×2 shifted for energies, which are extrapolated from a Gaussian smearing of 0.2 eV. Each energy had a search for lower electronic states. rev-vdW-DF2's also tested for a magnet, and the other methods have spin only where it found one. In a bond or a structure the slab's atoms are marked (s) and the layer's (l), and z is from the slab's highest atom under the layer alone. Atoms count as bonded within 1.22 times the sum of their covalent radii plus 0.1 Å, and hollows of different stacking aren't told apart. Wavenumbers are with the slab held still, so by the reduced mass the stretch of a bond to one of its atoms is too low, by up to about half where that atom is much the lighter. The layer is held still too, so the stretch of a heavy atom's bond to one of its light atoms can be several times too low. The layer's copies are spectators, and whatever the equation names is added to them. Every structure has that same count, which stay whole on the slab but are arranged anew, and its energy is taken against the layer alone, as its own search arranged it, which needn't be the lowest way. What is added can squeeze the spectators into the rest of a small cell, which can cost more than on a wide face at this coverage. Only a metal atom that is added, bare or in a complex, may bond to spectators, and not if one of its ligands is their like. Any other bond to one counts as another species, and so as another step. Whether such a layer would form, or last at a process's temperature, isn't tested here. Each reactant and product is at its lowest found, in a cell of its own with the whole layer. But Ru(EtCp)(dmpd)* was sought by landing the free molecule, so a lower form may lie behind a barrier. A path may pass through such a form, and the values still count from the given one.", "the_layer_alone_in_rev-vdW-DF2": {"copies_by_their_bonds": {"C to 1 Ru (×3); C to 2 Ru (×2)": 1, "C to 1 Ru (×2); C to 2 Ru (×3)": 1}}, "search": "The learned potential PET-MAD began 32 scans, tried tops in 128 further arrangements of the spectators, and refined the lowest. Another search began from a low pose of Ru(EtCp)(dmpd)* that DFT had relaxed. DFT tried only the lowest few paths, and a lower one may exist. Moves between sites, of the spectators too, are taken to be faster than the step.", "known_errors": ["Against 15 barriers of small molecules on Ru, Rh, Ir and NiAl, derived from measurements (three are those of functionals that match molecular beams, one of them RPBE), the mean absolute error was 0.41 eV (46% of the mean size) in rev-vdW-DF2, 0.50 (55%) in r²SCAN+rVV10, 0.35 (39%) in optB88-vdW and 0.16 (18%) in RPBE. On average rev-vdW-DF2 put the 7 from the gas 0.56 eV (77%) too low, the 5 splittings on the surface 0.29 eV (31%) too low and the 3 recombinations 0.28 eV (22%) too high. In rev-vdW-DF2, 29 differences between them of over 0.2 eV (0.87 on average) were 58% off, and 86% had the right sign. So rev-vdW-DF2 missed our pass mark (0.2 eV and 25%, with differences under 50% off and 85% right in sign). RPBE met it. Trends between faces are barely tested. No measured case had a halogen, a precursor or a large ligand, or was on Mo or a silicide.", "In all 26 whole reactions that were checked against tabulated enthalpies (of metal halides, carbonyls and RuO₄), all four methods put the way from the gaseous precursor to the film too far uphill, by a mean 1.6 to 1.9 eV a molecule (47% to 57% of the mean size). Their spread doesn't show this error, and how it's shared among the steps is unknown.", "That check is of clean faces. Among spectators only two values were checked, water's binding among O on Ru and CO's barrier to burning among O on Rh (with 0.44 of a layer, against the measured 0.5), and the mean absolute error was 0.18 eV (20% of the mean size) in rev-vdW-DF2, 0.33 (37%) in r²SCAN+rVV10, 0.18 (21%) in optB88-vdW and 0.27 (30%) in RPBE. These are too few for a pass.", "A lower arrangement may exist. A fragment that is no step's reactant has seldom had such a start.", "Of 161 random states and tops on covered faces, a search twice as long from another seed found one lower by over 0.1 eV for 29 (18%), by 1.12 eV at most, and only a higher one for 25. It found one for 1 of the 2 that had none.", "In 14 random cases with no spin in the narrower cells, VASP's r²SCAN+rVV10 gave the saddles' heights over their two ends within 0.008 eV of this program's on average (1.0% of their mean size), and 0.04 eV at worst."], "outcome": "The top is a saddle that was converged on DFT's forces, with a negative curvature along its mode. DFT relaxations from its two sides gave the structures before and after it. Those could stop at 0.05 eV/Å, so either may be a shelf and no true minimum.", "top_above_the_reactants_eV": {"covered": {"rev-vdW-DF2": 0.55, "r²SCAN+rVV10": 0.72, "optB88-vdW": 0.53, "RPBE": 0.87, "range": "0.34 eV, 51% of their mean size (0.19 eV without RPBE)"}}, "top_above_the_free_molecule_eV": {"covered": {"rev-vdW-DF2": -1.62, "r²SCAN+rVV10": -1.97, "optB88-vdW": -1.6, "RPBE": 2.77, "range": "4.74 eV, 238% of their mean size (0.37 eV without RPBE)", "signs": "differ, but only by RPBE's"}}, "entrance": "PET-MAD pressed the molecule through the layer onto the slab and lifted it off in several ways, and DFT relaxed only the highest point of the lowest one or two, with the height of its centre held and springs that keep its bonds from stretching far, which can raise it. A point whose layer then moved by over 0.8 Å is passed over, so the easiest way in may be lower. It lay 2.8 Å from the slab, and at -0.76 eV against the free molecule in rev-vdW-DF2. So no clear barrier over the gas was seen, but the potential may hide one further in. The layer moved by up to 0.4 Å in that relaxation, so a point further in may lie higher.", "rates": {"about": "By transition-state theory, at kT/h over the highest in free energy of the top and the two sides, with no tunnelling, diffusion or count of equivalent paths. Where two fragments meet, a constant is per site, and is to be multiplied by both coverages. The adsorbate's atoms vibrate harmonically on a rigid slab, with imaginary modes and those under 50 cm⁻¹ raised to that, which understates the entropy of what is loosely bound. They leave out the layer's own vibrations and the entropy of its arrangements. The products apart have no energy here, so no rise to them is counted.", "°C": [200, 300, 400], "forward": {"rev-vdW-DF2_zero_point_change_to_the_top_eV": -0.03, "rev-vdW-DF2_prefactor_over_the_top_at_300_°C_per_s": "5.4e+12", "log10_rate_constant_per_s": {"rev-vdW-DF2": [7.2, 8.2, 8.9], "r²SCAN+rVV10": [5.3, 6.7, 7.6], "optB88-vdW": [7.4, 8.4, 9.1], "RPBE": [3.8, 5.4, 6.5], "range": [3.6, 3.0, 2.6], "range_without_RPBE": [2.1, 1.7, 1.5]}}, "from_the_gas": {"about": "Of an ideal gas that is trapped at every collision, and then either leaves or takes this step, on 15 sites a nm². It assumes a free way to where the path begins, which may be a ready hole in the layer, so the real chance may be orders of magnitude lower.", "collisions_per_site_and_s_at_10_Pa": [4700.0, 4300.0, 4000.0], "log10_chance_per_collision_if_the_way_in_is_free": {"rev-vdW-DF2": [0.0, 0.0, 0.0], "r²SCAN+rVV10": [0.0, 0.0, 0.0], "optB88-vdW": [0.0, 0.0, 0.0], "RPBE": [-34.7, -29.6, -26.0], "range": [34.7, 29.6, 26.0], "range_without_RPBE": [0.0, 0.0, 0.0]}}}, "in_rev-vdW-DF2": {"apart": {"Ru(EtCp)(dmpd)*": "Ru to 5 Ru; C to 1 Ru (×6); H to 1 Ru"}, "along_the_path": {"before": {"eV_against_the_top_on_the_structures_mesh": -0.21, "parting_Ru1–C28_Å": 2.2, "bonded": "Ru to 5 Ru; C to 2 Ru; C to 1 Ru (×5)"}, "top": {"eV_against_the_top_on_the_structures_mesh": 0.0, "parting_Ru1–C28_Å": 2.74, "bonded": "Ru to 5 Ru; C to 2 Ru; C to 1 Ru (×5)"}, "after": {"eV_against_the_top_on_the_structures_mesh": -0.49, "parting_Ru1–C28_Å": 3.78, "bonded": "Ru to 5 Ru; C to 2 Ru; C to 1 Ru (×5)"}}, "at_the_top": {"bonds_to_the_slab_Å": {"Ru1–Ru(s)": [2.46, 2.62, 2.63, 2.85, 2.88], "C2–Ru(s)": [2.25, 2.29], "C5–Ru(s)": [2.17], "C27–Ru(s)": [2.2], "C30–Ru(s)": [2.26], "C32–Ru(s)": [2.32], "C34–Ru(s)": [2.17]}, "own_bonds_Å": {"C2–C5": 1.46, "C5–C6": 1.51, "Ru1–C10": 2.5, "C5–C10": 1.45, "Ru1–C12": 2.23, "C10–C12": 1.42, "Ru1–C13": 2.15, "C12–C13": 1.43, "C12–C16": 1.51, "C20–C24": 1.54, "C24–C27": 1.52, "C27–C28": 1.45, "C28–C30": 1.45, "C30–C32": 1.44, "C27–C34": 1.48, "C32–C34": 1.48}, "bader_charge_e": -0.79, "bader_charges_e": {"Ru1": 0.2, "C2": -0.26, "C5": -0.08, "C6": 0.03, "C10": -0.09, "C12": -0.09, "C13": -0.15, "C16": 0.03, "C20": 0.03, "C24": 0.06, "C27": -0.11, "C28": -0.1, "C30": -0.11, "C32": -0.14, "C34": -0.19}, "work_function_eV": {"the_layer_alone": 4.01, "with_it": 3.58}, "wavenumbers_cm-1": "121i 52 67 71 84 104 106 128 139 152 171 177 187 200 219 226 247 250 270 276 300 326 349 353 387 403 420 426 445 486 534 550 584 588 621 644 699 701 745 753 796 796 841 849 851 868 875 904 924 955 958 969 979 987 998 1005 1015 1020 1026 1051 1116 1156 1167 1205 1239 1240 1274 1280 1299 1301 1337 1343 1348 1352 1355 1376 1418 1420 1428 1429 1436 1439 1448 1459 1465 2793 2872 2884 2919 2932 2936 2938 2968 2969 2994 2999 3003 3006 3025 3032 3041 3055 3071 3114 3143", "to_the_nearest_spectators_Å": ["H33–H(l) 1.81", "H9–H(l) 1.93"]}}, "notes": ["On the clean face, the Ru–C distance is already 2.60 Å in the minimum before the saddle, which is past what counts as a bond. ", "The two faces' tops are bound in unlike ways, so their difference includes a change of path.", "Where a top lies below the reactants or the products, the barrier is only the rise to the higher of those.", "In RPBE the reactant lies above the free molecule at this structure, so barriers and rates from that state mean little there."], "run_times": ["a search for a fragment's layers with the learned potential PET-MAD (190 atoms): 2,740 s on 16 vCPUs (AMD EPYC).", "anneals by molecular dynamics, and relaxations with a learned potential, and not DFT (136 atoms): 121 s on one shared H100.", "relaxations with a learned potential, and not DFT (136 atoms): 2 s on one shared H100.", "rev-vdW-DF2 relaxation of a slab in our DFT code, 4 runs (136 atoms): 371 to 714 s each on 16 vCPUs (AMD EPYC).", "rev-vdW-DF2 single point on a slab in our DFT code, with a search for lower electronic states, 3 runs (136 to 171 atoms): 202 to 995 s each on 16 vCPUs (AMD EPYC, Intel Xeon).", "a search for a fragment's poses with the learned potential PET-MAD (135 atoms): 2,777 s on 16 vCPUs (AMD EPYC).", "a search for a step's saddles with the learned potential PET-MAD, 3 runs (135 to 171 atoms): 2,717 to 8,086 s each on 16 vCPUs (AMD EPYC, Intel Xeon).", "a search for a fragment's poses among spectators with the learned potential PET-MAD (171 atoms): 3,809 s on 16 vCPUs (Intel Xeon).", "rev-vdW-DF2 search for a saddle and its ends in our DFT code, with the learned potential PET-MAD choosing the steps, 2 runs (171 atoms): 7,263 to 19,678 s each on 16 vCPUs (Intel Xeon).", "r²SCAN+rVV10 single point on a slab in our DFT code, with a search for lower electronic states, 2 runs (136 to 171 atoms): 408 to 815 s each on 16 vCPUs (AMD EPYC, Intel Xeon).", "optB88-vdW single point on a slab in our DFT code, with a search for lower electronic states, 2 runs (136 to 171 atoms): 75 to 86 s each on 16 vCPUs (AMD EPYC).", "RPBE single point on a slab in our DFT code, with a search for lower electronic states, 2 runs (136 to 171 atoms): 66 to 82 s each on 16 vCPUs (AMD EPYC).", "rev-vdW-DF2 relaxation of a held top in our DFT code, with the learned potential PET-MAD choosing the steps (171 atoms): 258 s on 16 vCPUs (Intel Xeon).", "rev-vdW-DF2 force constants of an adsorbate by finite differences in our DFT code, 6 runs (171 atoms): 1,164 to 4,186 s each on 16 vCPUs (AMD EPYC, Intel Xeon)."]}